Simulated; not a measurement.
{"formula": "Zn2FeCr3O8", "space_group": "R-3m", "property": "orbital make-up of the electronic states", "method": {"name": "r²SCAN+U (U = 2.5 eV on Fe and 1 eV on Cr), with Löwdin's projections of the states", "program": "our DFT code", "known_error": "In our tests on eleven compounds of Cr to Ni, VASP's U, which acts on other orbitals than our DFT code's, gave the d states 1 to 9 points more of the valence edge, in one made the lowest empty state another band's, and moved the d states' centre up by up to 0.4 eV and the anion's p down by up to 0.6 in the five where those were compared, while another choice of orbitals often changes a share by 10 to 60% of itself."}, "notes": ["Our DFT code projects the states on free atoms' orbitals, made orthogonal by Löwdin's method, and our own script averages over energy, so counts and shares are approximate.", "A shell's centre is the mean energy of the middle 80% of its filled states, over all its element's atoms, and its marks are the means around their 10% and 90% points. Its count includes its share of the bonds, so a formally empty shell has one too.", "What a shell has below the lowest energy that is counted, as in the 2s bands of N, O and F, is left out, so its count can be short.", "In our tests against measurement (in arXiv:1505.05245 and arXiv:2007.11150), r²SCAN put the d states of Zn and Cd 1.6 to 3.2 eV too high.", "Energies are from the valence-band top, and states are counted down to −12 eV, or −17 for Zn 3d. A shell may have gaps between its marks, so its centre is a mean and needn't be a level. Weight in a distant band can pull a mark far out, and the centre too.", "The U lowers the filled states of the shell that it acts on and raises the empty ones, so these figures depend on its size.", "The shares of the highest filled and the lowest empty state are means over any states that are degenerate with them. Those within 0.3 eV can differ, since a flatter band nearby can outweigh that state.", "The rest of the states lies in shells that aren't named, such as most elements' outer s, or in no orbital, as between the atoms. Most metals' empty p shells aren't projected on, so their neighbours' counts and shares take in part of that weight.", "The remaining notes are on the crystal's structure and ground state.", "In our tests on oxides, the gap in r²SCAN with a U missed measured ones by 0.5 eV on average, and was about as often too wide as too narrow.", "r²SCAN+U can choose the wrong magnetic order, or give one to a crystal that really has none."], "caution": "The crystal's structure or ground state is in some doubt; see the notes after the results.", "structure": {"cell": {"a": 5.903, "c": 14.512}, "sites": [["Zn", "6c", 0, 0, 0.3755], ["Fe", "3a", 0, 0, 0], ["Cr", "9d", 0.5, 0, 0.5], ["O", "6c", 0, 0, 0.239], ["O", "18h", 0.1529, 0.8471, 0.0883]], "relaxed_in": "r²SCAN+U (U = 2.5 eV on Fe and 1 eV on Cr)", "starting_structure": "a calculated one from the Materials Project"}, "values": {"filled_shells": {"Zn 3d": {"electrons_per_atom": 9.9, "centre_eV": -5.1, "lower_mark_eV": -6.1, "upper_mark_eV": -2.9}, "Fe 3d": {"electrons_per_atom": 5.6, "centre_eV": -6.18, "lower_mark_eV": -7.5, "upper_mark_eV": -2.3}, "Cr 3d": {"electrons_per_atom": 4.1, "centre_eV": -2.18, "lower_mark_eV": -5.6, "upper_mark_eV": -0.3}, "O 2p": {"electrons_per_atom": 5.2, "centre_eV": -3.68, "lower_mark_eV": -6.2, "upper_mark_eV": -1.3}}, "shares_within_0.3_eV_of_the_valence_band_top_percent": {"Cr 3d": 54, "O 2p": 38, "Fe 3d": 3, "Zn 3d": 2, "the rest": 4}, "shares_within_0.3_eV_of_the_conduction_band_bottom_percent": {"Fe 3d": 88, "O 2p": 6, "Cr 3d": 4, "the rest": 2}, "shares_of_the_highest_filled_state_percent": {"O 2p": 55, "Cr 3d": 32, "Fe 3d": 9, "Zn 3d": 2, "the rest": 2}, "shares_of_the_lowest_empty_state_percent": {"Fe 3d": 89, "Cr 3d": 4, "O 2p": 3, "the rest": 3}}, "ground_state": {"method": "r²SCAN+U", "program": "our DFT code", "energy_above_hull_meV_per_atom": 1, "magnetic_order": "antiferromagnetic"}, "notes_on_the_results": {"notes": ["The remaining notes are on the crystal's structure and ground state.", "In its magnetic order, a distortion strains the crystal by up to 0.2% and shifts atoms by up to 0.01 Å, which is averaged out in the structure that is given."]}, "run_times": {"this_property": ["Our DFT code, r²SCAN+U single point with density of states (28 atoms, 75 k-points, 700-point k-mesh for the density of states, spin-polarised): 5.3 min on 16 vCPUs (AMD EPYC)."]}}